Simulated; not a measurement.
{"formula": "Ta2Se8I", "space_group": "I422", "property": "band gap", "method": {"name": "HSE06, without phonons or spin–orbit coupling, but for the values that name the coupling", "program": "dft", "known_error": "In our tests HSE06 closed several narrow gaps, of up to 0.3 eV, and an optical one of 0.75 eV. A zero can also be false where the real crystal has a lower symmetry."}, "notes": ["The calculation keeps the crystal's symmetry, so it could miss a gap that needs orbitals or charges to order, or atoms to pair."], "caution": "The crystal's structure or ground state is in some doubt; see the notes after the results.", "values": {"band_gap_eV": 0.0, "band_gap_with_spin_orbit_eV": 0.0}, "measured": ["Measured: band gap 0.26 eV (Peierls gap 2Δ of the charge-density-wave state).", "Measured: band gap 0.26 eV (Peierls (CDW) gap 2Δ, below the Peierls transition, resistivity).", "Measured: optical gap 0.25 eV (charge density wave state, full gap 2Delta, optical conductivity)."], "structure": {"cell": {"a": 9.555, "c": 12.823}, "sites": [["Ta", "4c", 0, 0.5, 0], ["Ta", "4d", 0, 0.5, 0.25], ["Se", "16k", 0.046, 0.2853, 0.3696], ["Se", "16k", 0.121, 0.3127, 0.8804], ["I", "4e", 0, 0, 0.1542]], "relaxed_in": "r²SCAN+rVV10", "starting_structure": "a calculated one from the Materials Project"}, "ground_state": {"method": "r²SCAN+rVV10", "program": "dft", "energy_above_hull_meV_per_atom": 0, "band_gap_eV": 0.0, "band_gap_with_spin_orbit_eV": 0.0, "magnetic_order": "none"}, "notes_on_the_results": {"notes": ["The valence and conduction bands overlap, by at least 0.03 eV.", "When HSE06 is made self-consistent with spin–orbit coupling, any gap is still under 0.05 eV.", "The remaining notes are on the crystal's structure and ground state.", "The ground state's bands, in r²SCAN+rVV10, touch or overlap only slightly, and that functional can close a real gap."]}, "run_times": {"this_property": ["HSE06 single point with band energies (22 atoms, 3×3×3 k-mesh, bands at 7 k-points): 58 s on 32 vCPUs (AMD EPYC).", "HSE06 single point (22 atoms, 3×3×3 k-mesh): 48 s on 16 vCPUs (AMD EPYC).", "HSE06+SOC single point with band energies (22 atoms, 3×3×3 k-mesh, bands at 2 k-points): 24 min on 8 vCPUs (AMD EPYC).", "Together these used 4.0 vCPU-hours."]}}